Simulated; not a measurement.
{"formula": "ZnSnAs2", "space_group": "I-42d", "property": "the electronic and static permittivities, Born charges and optical vibrations at Γ", "method": {"name": "the dielectric response, starting from the crystal as relaxed in r²SCAN+rVV10", "program": "our DFT code", "as_run": ["Our DFT code calculated the response to a field by perturbation theory in r²SCAN, and the vibrations at Γ from displacements in r²SCAN+rVV10, for the relaxed crystal."], "in_general": "Perturbation theory gives the electronic permittivity and, except in most magnets, the Born charges. Where it can't take the ground state's functional, another stands in. Harmonic vibrations give the ions' part. Against measurements, r²SCAN's electronic permittivity was typically 5% off (HSE06's 2%), at worst 31% high or 66% low, and the top frequency 3%. Across 120 crystals, r²SCAN's static permittivity was typically 4% off below 20, and 21% above. Our DFT code gives the electrons' response and force constants. A repeat uses VASP. Our own scripts take slopes where runs give only forces or Berry phases, impose symmetry and sum rules, find the modes, and apply Gonze and Lee's formulas.", "caveats": ["In our tests r²SCAN's ε∞ was 7% above measurement in GaAs, but 29% in Cu₂O, whose band edge has d states."]}, "notes": ["Our DFT code calculated the response to a field by perturbation theory in r²SCAN, and the vibrations at Γ from displacements in r²SCAN+rVV10, for the relaxed crystal."], "caution": "Some of these results are doubtful; see the notes after them.", "structure": {"cell": {"a": 5.84, "c": 11.715}, "sites": [["Zn", "4a", 0, 0, 0], ["Sn", "4b", 0, 0, 0.5], ["As", "8d", 0.2262, 0.25, 0.125]], "relaxed_in": "r²SCAN+rVV10", "starting_structure": "a measured one from the Crystallography Open Database"}, "values": {"electronic_permittivity": null, "static_permittivity": null, "refractive_index": null, "birefringence": null, "lowest_optical_vibration_at_Γ_in_cm⁻¹": null, "highest_vibration_at_Γ_without_the_longitudinal_shift_in_cm⁻¹": null, "highest_vibration_at_Γ_with_the_longitudinal_shift_in_cm⁻¹": null}, "notes_on_the_results": {"notes": ["This tool's values are printed only as calculated, and are too unsure to count as results. The response to a field didn't converge with the k-points. Our DFT code puts the error of ε∞ at 3.9.", "Electronic permittivity ε∞, with the ions held: 13.70 in the plane of a and b and 13.75 along c, with a mean of 13.72. Well below the gap and above the vibrations, the mean gives a refractive index of 3.704, and the birefringence is 0.007, with the higher index for a field along c. In r²SCAN, whose gaps are usually too narrow, the least direct gap is only 0.37 eV, so the index and the figures that follow from it may be too large. In our tests r²SCAN's ε∞ was 7% above measurement in GaAs, but 29% in Cu₂O, whose band edge has d states.", "Born charges in e, as means over directions: Zn +1.86, Sn +2.36, As −2.11 (principal values −2.34, −2.03 and −1.95).", "Static permittivity, with the ions free and the cell held: 15.7 in the plane of a and b and 16.0 along c, with a mean of 15.8. Of the 2.08 that the ions add to the mean, 1.23 comes from the vibration at 232 cm⁻¹ (kinetic energy 56% As, 30% Sn and 14% Zn), 0.51 from that at 231 cm⁻¹ (62% As and 32% Sn) and 0.18 from that at 241 cm⁻¹ (62% As and 37% Zn). The polar vibrations' mean frequency, weighted by what each adds and taken over inverse squares, is 232 cm⁻¹. That leaves out those under 226 cm⁻¹, which together add only 0.09.", "Optical vibrations at Γ, without the longitudinal shift, in cm⁻¹: 63* (×2), 81*, 86, 91* (×2), 167* (×2), 186, 187, 193, 205, 226* (×2), 227* (×2), 231*, 232* (×2), 237, 241*. Those marked * are infrared-active. The lowest one's kinetic energy is 37% As, 33% Sn and 30% Zn, and the highest one's 62% As and 37% Zn. With the field that a long polar wave brings, the highest frequency in any direction is 252 cm⁻¹, and that vibration's kinetic energy is 53% As and 38% Zn."], "on_the_method": {"caveats": ["This tool's values are printed only as calculated, and are too unsure to count as results.", "In r²SCAN, whose gaps are usually too narrow, the least direct gap is only 0.37 eV, so the index and the figures that follow from it may be too large."]}}, "run_times": {"this_calculation": ["Our DFT code, r²SCAN+rVV10 finite-difference Γ-point phonons with their ground state (8 atoms, 200 k-points): 3.3 min on 16 vCPUs (Intel Xeon).", "Our DFT code, r²SCAN DFPT permittivity and Born charges with their ground state, 2 runs (8 atoms): 29 min (200 k-points, 7,488-point non-uniform k-mesh for the field's response in a reduced basis) and 57 min (800 k-points, 13,600-point non-uniform k-mesh for the field's response in a reduced basis) on 32 vCPUs (AMD EPYC).", "Together these used 47 vCPU-hours."]}}